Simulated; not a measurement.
{"formula": "CsTl2BiBr6", "space_group": "R3", "property": "orbital make-up of the electronic states", "method": {"name": "r²SCAN+rVV10, with Löwdin's projections of the states", "program": "our DFT code", "known_error": "In our tests on 61 crystals, our DFT code and VASP agreed within 0.05 eV on a centre and 1 point on a share nine times in ten, but another choice of orbitals often changes a share by 10 to 60% of itself, and typically moves a centre by 0.1 eV, or by 0.3 for an early metal's d and 0.7 for a metal's p."}, "notes": ["Our DFT code projects the states on free atoms' orbitals, made orthogonal by Löwdin's method, and our own script averages over energy, so counts and shares are approximate.", "A shell's centre is the mean energy of the middle 80% of its filled states, over all its element's atoms, and its marks are the means around their 10% and 90% points. Its count includes its share of the bonds, so a formally empty shell has one too.", "Energies are from the valence-band top, and states are counted down to −17 eV. A shell may have gaps between its marks, so its centre is a mean and needn't be a level. Weight in a distant band can pull a mark far out, and the centre too.", "The shares of the highest filled and the lowest empty state are means over any states that are degenerate with them. Those within 0.3 eV can differ, since a flatter band nearby can outweigh that state.", "The rest of the states lies in shells that aren't named, such as most elements' outer s, or in no orbital, as between the atoms. Most metals' empty p shells aren't projected on, so their neighbours' counts and shares take in part of that weight.", "The empty d shell of Cs isn't projected on, so the other atoms' shares take in part of that weight.", "These states are calculated without spin–orbit coupling, which would split Bi 6p, Br 4p, Cs 5p and Tl 6p.", "The remaining notes are on the crystal's structure and ground state.", "Without spin–orbit coupling, the gap in r²SCAN+rVV10 of a compound of Pb, Bi or Po can be far wider than the real one, as it is in PbTe and Bi₂Te₃.", "With spin–orbit coupling a gap in r²SCAN+rVV10 is usually too narrow, so it needn't be nearer the real one than the gap without."], "caution": "The crystal's structure or ground state is in some doubt; see the notes after the results.", "structure": {"cell": {"a": 8.312, "c": 20.273}, "sites": [["Cs", "3a", 0, 0, 0], ["Tl", "3a", 0, 0, 0.209], ["Tl", "3a", 0, 0, 0.737], ["Bi", "3a", 0, 0, 0.5269], ["Br", "9b", 0.0606, 0.3633, 0.1161], ["Br", "9b", 0.089, 0.7085, 0.2839]], "relaxed_in": "r²SCAN+rVV10", "starting_structure": "a calculated one from the Alexandria database"}, "values": {"filled_shells": {"Cs 5p": {"electrons_per_atom": 6.0, "centre_eV": -7.14, "lower_mark_eV": -7.2, "upper_mark_eV": -7.1}, "Tl 6s": {"electrons_per_atom": 2.0, "centre_eV": -3.39, "lower_mark_eV": -4.6, "upper_mark_eV": -0.3}, "Tl 6p": {"electrons_per_atom": 0.8, "centre_eV": null, "lower_mark_eV": null, "upper_mark_eV": -1.1}, "Bi 6s": {"electrons_per_atom": 2.0, "centre_eV": -9.52, "lower_mark_eV": -12.7, "upper_mark_eV": -3.1}, "Bi 6p": {"electrons_per_atom": 2.0, "centre_eV": null, "lower_mark_eV": null, "upper_mark_eV": -3.0}, "Br 4p": {"electrons_per_atom": 5.4, "centre_eV": -1.54, "lower_mark_eV": -3.4, "upper_mark_eV": -0.6}}, "shares_within_0.3_eV_of_the_valence_band_top_percent": {"Br 4p": 70, "Tl 6s": 26, "Tl 6p": 1, "Bi 6s": 1, "the rest": 1}, "shares_within_0.3_eV_of_the_conduction_band_bottom_percent": {"Bi 6p": 49, "Tl 6p": 20, "Br 4p": 19, "the rest": 12}, "shares_of_the_highest_filled_state_percent": {"Br 4p": 67, "Tl 6s": 30, "Tl 6p": 2, "Bi 6p": 1, "the rest": 1}, "shares_of_the_lowest_empty_state_percent": {"Bi 6p": 45, "Tl 6p": 27, "Br 4p": 14, "the rest": 13}}, "ground_state": {"method": "r²SCAN+rVV10", "program": "our DFT code", "energy_above_hull_meV_per_atom": 74, "magnetic_order": "none"}, "notes_on_the_results": {"notes": ["Part of Tl 6p lies far down, among the s bands, which pull its lower mark down to −14.0 eV, and can pull its centre too, which comes out at −3.86 eV, so neither is given as a value.", "Part of Bi 6p lies far down, among the s bands, which pull its lower mark down to −12.4 eV, and can pull its centre too, which comes out at −3.91 eV, so neither is given as a value.", "The highest energy at which Cs 5p holds most of the states is −7.10 eV, and the next band begins 2.35 eV above that.", "The remaining notes are on the crystal's structure and ground state.", "The crystal's relaxation moved far from the starting structure."]}, "run_times": {"this_property": ["Our DFT code, r²SCAN+rVV10 single point with density of states (10 atoms, 4×4×4 k-mesh, 8×8×8 k-mesh for the density of states): 37 s on 16 vCPUs (Intel Xeon)."]}}